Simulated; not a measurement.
{"formula": "Zr2SnC", "space_group": "P6_3/mmc", "property": "phonon-limited electrical resistivity", "method": {"name": "Harmonic phonons and their coupling to the electrons by linear response in r²SCAN, without spin–orbit coupling, and then the Boltzmann equation, whose result our own script scales to the converged plasma energy", "program": "dft", "known_error": "In our tests it gave 0.35 to 1.6 times the measured resistivities of 37 compounds, and typically 0.85 times."}, "notes": ["The mesh of phonons stands for a supercell 14 Å wide. The electrons' smearing of 0.4 eV, with which the phonons were calculated, can hide a weak charge-density wave. For the sums over the Fermi surface, the phonons and their coupling were interpolated onto a much denser mesh.", "The resistivity that is given without an axis is the inverse of the conductivity's mean over directions, the mean free path is a mean too, and the plasma energy a root mean square.", "The wire is a square one along the best of three directions at right angles, whose walls scatter every electron diffusely. Wires in other directions may differ: in our two tests on cubic metals, they gave up to 7% more in NiAl, and about twice as much in ReO₃.", "In our tests on 20 superconductors, λ in r²SCAN was typically 1.5 times the value inferred from experiment."], "caution": "Some of these results are doubtful; see the notes after them.", "structure": {"cell": {"a": 3.375, "c": 14.659}, "sites": [["Zr", "4f", "1/3", "2/3", 0.5851], ["Sn", "2c", "1/3", "2/3", 0.25], ["C", "2a", 0, 0, 0]], "relaxed_in": "r²SCAN", "starting_structure": "a calculated one from the Materials Project"}, "values": {"resistivity_300K_microohm_cm": 17, "resistivity_by_axis_300K_microohm_cm": {"a": 14, "c": 30}, "resistivity_rise_300K_percent_per_K": 0.38, "resistivity_77K_microohm_cm": 2.5, "resistivity_of_8nm_wire_along_best_of_three_axes_300K_microohm_cm": 26, "current_weighted_mean_free_path_300K_nm": 9.2, "drude_lifetime_300K_fs": 12, "electronic_thermal_conductivity_by_wiedemann_franz_300K_W_per_m_K": 43, "plasma_energy_eV": 4.9, "plasma_energy_by_axis_eV": {"a": 5.5, "c": 3.6}, "root_mean_square_fermi_speed_1e6_m_per_s": 0.69, "states_of_both_spins_at_fermi_level_per_eV_per_atom": 0.36, "electron_phonon_coupling_lambda": 0.35, "transport_electron_phonon_coupling": 0.4, "phonon_energy_below_which_half_of_the_transport_coupling_lies_meV": 18, "phonon_energy_below_which_half_of_the_resistivity_at_77K_lies_meV": 12}, "ground_state": {"method": "r²SCAN", "program": "dft", "energy_above_hull_meV_per_atom": 0, "magnetic_order": "none"}, "notes_on_the_results": {"notes": ["In μΩ cm, the resistivity is 1207 times the transport coupling, λ_tr, over the square of the plasma energy in eV, times 0.91 for how fully 300 K excites the phonons, and times 0.95 for the rest: the current favours the states that scatter least, and the bands change within kT of the Fermi level. The rise with temperature and the value at 77 K are by Ziman's formula, which at 77 K lay 10 to 80% above the full Boltzmann equation in our tests.", "The mean free path isn't scaled to the converged plasma energy, and its convergence with the mesh for the Fermi surface wasn't checked. With an eighth of the points on the mesh for the Fermi surface, the resistivity comes out 1% lower, and the wire's differs by 1%. The full mesh's density of states is within 3% of the converged one. The phonons' own mesh wasn't refined. At q = (0, 0, 0.5) and q = (0.5, 0, 0.5) in the reciprocal axes of the cell that is given, where a distortion would double the primitive cell, the phonons are merely interpolated, so an instability there could be missed."]}, "run_times": {"this_property": ["r²SCAN single point, 2 runs (8 atoms): 5 s (98 k-points) and 10 s (900 k-points) on 4 vCPUs (Intel Xeon).", "r²SCAN relaxation (8 atoms, 363 k-points, 4 steps): 10 s on 4 vCPUs (Intel Xeon).", "r²SCAN DFPT electron–phonon coupling with its ground state, Boltzmann resistivity and Eliashberg equations (8 atoms, 128 k-points, 16-point q-mesh, 3,456-point fine k- and q-mesh): 8.5 min on 16 vCPUs (AMD EPYC).", "Together these used 2.3 vCPU-hours."]}}